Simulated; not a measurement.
{"formula": "La8As4PS3", "space_group": "R-3m", "property": "plasma frequency and Fermi velocity", "method": {"name": "r²SCAN+rVV10", "program": "The DFT code and BoltzTraP2 26.3.1", "known_error": "In our tests on 28 metals, its plasma frequencies missed the measured ones by 13% in the median and were mostly too high, most of all in the magnets Fe and FeSn, at 1.7 and 2.6 times the measured."}, "notes": ["BoltzTraP2 interpolated the bands from 146 irreducible k-points. The sums over the Fermi surface are at 300 K, without spin–orbit coupling. The plasma frequency is Drude's, unscreened. All electrons are taken to have one mean free path λ, which isn't calculated. Correlations that make electrons heavier are left out."], "values": {"plasma_frequency_eV": 3.91, "rms_fermi_velocity_1e5_m_per_s": 7.03, "resistivity_times_mean_free_path_1e-16_ohm_m2": 23.2, "lowest_plasma_frequency_eV": 3.87, "highest_plasma_frequency_eV": 3.97, "resistivity_times_mean_free_path_along_best_axis_1e-16_ohm_m2": 22.9, "resistivity_times_mean_free_path_along_worst_axis_1e-16_ohm_m2": 23.3}, "structure": {"cell": {"a": 8.562, "c": 20.878}, "sites": [["La", "6c", 0, 0, 0.2499], ["La", "18h", 0.1655, 0.8345, 0.5824], ["As", "3a", 0, 0, 0], ["As", "9e", 0.5, 0, 0], ["P", "3b", 0, 0, 0.5], ["S", "9d", 0.5, 0, 0.5]], "relaxed_in": "r²SCAN+rVV10", "starting_structure": "a calculated one from the Alexandria database"}, "ground_state": {"method": "r²SCAN+rVV10", "program": "dft", "energy_above_hull_meV_per_atom": 5, "magnetic_order": "none"}, "notes_on_the_results": {"notes": ["The plasma frequency is 3.87 eV in the ab plane and 3.97 along c, with a root mean square of 3.91. On their own k-mesh, these sums have 0.33 states per eV and atom at the Fermi level.", "The resistivity times λ is 23.3 × 10⁻¹⁶ Ω m² in the ab plane and 22.9 along c, with a harmonic mean of 23.2."]}, "run_times": {"this_property": ["r²SCAN+rVV10 single point with band energies, 5 runs (16 atoms, 5×5×5 k-mesh): from 16 s (bands at 32 k-points) to 60 s (bands at 320 k-points) on 16 vCPUs (AMD EPYC), summing to 2.6 min.", "BoltzTraP2, band interpolation and Boltzmann transport, 3 runs (16 atoms): from 3 s (6 bands, 32 irreducible k-points) to 4 s (6 bands, 65 irreducible k-points) on 4 vCPUs (AMD EPYC), summing to 10 s.", "Together these used 43 vCPU-minutes."]}}